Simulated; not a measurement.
{"step": "NH3* → NH2* + H*", "face": "HfN(100)", "about": "Part of a network of reactions for the thermal atomic layer deposition of HfN on itself. The slab was cut from the crystal at rev-vdW-DF2's lattice (a = 4.529 Å), and is 6.9 Å thick, with its lowest 50% of atoms held and Hf and N outermost. In rev-vdW-DF2 it had the lowest surface energy of 6 endings with the film's own formula, of 6 low-index faces that aren't polar, each in its smallest cell. In rev-vdW-DF2's tests of this slab with Cl, CO and an adatom, a finer k-mesh than the energies' moved an energy of adsorption by up to 0.02 eV (1.1%), a wider cell (where the site was the same) by 0.01 eV (0.6%), and more held layers by 0.07 eV (3.0%), where the percentages are of those energies' mean size. Its low work function can bring the program's warning of density in the vacuum, but 7.5 Å more vacuum moved the energies of NH₃, NH₂ and Br by at most 0.001 eV (0.1% of their binding). Vibrations are taken on a rigid slab, so by the reduced mass the stretch of a bond to one of its N, other than H's, can be a quarter or more too low.", "method": "Plane-wave PAW DFT in our DFT code. rev-vdW-DF2 made the structures and vibrations, from starts that learned potentials proposed, and r²SCAN+rVV10, optB88-vdW and RPBE are single points on those structures. optB88-vdW is close kin to rev-vdW-DF2, so their agreement shows little, and RPBE has no dispersion, so it binds large fragments too weakly. A star marks what is adsorbed. Each fragment is alone in its cell on a clean face, where a film that grows is crowded and rough. Energies are electronic, with no zero-point energy unless they say so. The slab is Hf40N40, with its lowest 40 atoms held, in a cell of 1.03 nm² by 22.5 Å, with a dipole correction. Its k-mesh is 2×2 shifted for structures and 3×3 for energies, which are extrapolated from a Gaussian smearing of 0.2 eV. Each energy had a search for lower electronic states. rev-vdW-DF2's also tested for a magnet, and the other methods have spin only where it found one. Wavenumbers are with the slab held still, so by the reduced mass the stretch of a bond to one of its atoms is too low, by up to about half where that atom is much the lighter. Reactants and products are each at their lowest found, and apart, from runs that aren't among those timed here. Free molecules and solids were relaxed in rev-vdW-DF2 too, in cells and meshes of their own, and each method has one cutoff for them and the slab. Atoms count as bonded within 1.22 times the sum of their covalent radii plus 0.1 Å, and hollows of different stacking aren't told apart.", "search": "The learned potential PET-MAD began 18 scans and 40 guesses with the bonds half made, and refined the lowest, which it also tried at 24 other places. Another learned potential climbed from 32 copies of the lowest tops. DFT tried 1 of the lowest paths, and a lower one may exist. Moves between sites and conformers are taken to be faster than the step. One calculator jumped between all these structures, which is the likely cause of any warning on its trajectory's energy.", "known_errors": ["Against 15 barriers of small molecules on Ru, Rh, Ir and NiAl, derived from measurements (three are those of functionals that match molecular beams, one of them RPBE), the mean absolute error was 0.41 eV (46% of the mean size) in rev-vdW-DF2, 0.50 (55%) in r²SCAN+rVV10, 0.35 (39%) in optB88-vdW and 0.16 (18%) in RPBE. On average rev-vdW-DF2 put the 7 from the gas 0.56 eV (77%) too low, the 5 splittings on the surface 0.29 eV (31%) too low and the 3 recombinations 0.28 eV (22%) too high. In rev-vdW-DF2, 29 differences between them of over 0.2 eV (0.87 on average) were 58% off, and 86% had the right sign. So rev-vdW-DF2 missed our pass mark (0.2 eV and 25%, with differences under 50% off and 85% right in sign). RPBE met it. Trends between faces are barely tested. No measured case had a halogen, a precursor or a large ligand, or was on Mo or a silicide.", "A random 162 steps were searched again on PET-MAD alone, about three times as hard and from another seed. In rev-vdW-DF2 its top was over 0.1 eV lower (about 14% of a typical barrier) in 24, and that much higher in 11. Only 10 of the lower ones were converged saddles that lead to the products, and those were at most 0.5 eV lower.", "As a test of the program alone, VASP made r²SCAN+rVV10 single points on the same structures for 1099 steps of smaller fragments without spin. Its barriers differed from our DFT code's by a mean 0.004 eV (0.6% of their mean size), and by at most 0.03."], "outcome": "The top is a saddle that was converged on DFT's forces, with a negative curvature along its mode. DFT relaxations from its two sides gave the structures before and after it. Those could stop at 0.05 eV/Å, so either may be a shelf and no true minimum.", "top_above_the_reactants_eV": {"rev-vdW-DF2": 1.02, "r²SCAN+rVV10": 0.99, "optB88-vdW": 1.06, "RPBE": 1.06, "range": "0.07 eV, 7% of their mean size (0.07 eV without RPBE)"}, "top_above_the_free_molecule_eV": {"rev-vdW-DF2": -0.05, "r²SCAN+rVV10": -0.18, "optB88-vdW": -0.05, "RPBE": 0.48, "range": "0.66 eV, 347% of their mean size (0.13 eV without RPBE)", "signs": "differ, but only by RPBE's"}, "reaction_energy_eV": {"rev-vdW-DF2": -0.43, "r²SCAN+rVV10": -0.74, "optB88-vdW": -0.59, "RPBE": -0.46, "range": "0.31 eV, 56% of their mean size (0.31 eV without RPBE)", "signs": "agree"}, "rates": {"about": "By transition-state theory, at kT/h over the highest in free energy of the top and the two sides, with no tunnelling, diffusion or count of equivalent paths. Where two fragments meet, a constant is per site, and is to be multiplied by both coverages. The adsorbate's atoms vibrate harmonically on a rigid slab, with imaginary modes and those under 50 cm⁻¹ raised to that, which understates the entropy of what is loosely bound.", "°C": [200, 300, 400], "forward": {"rev-vdW-DF2_zero_point_change_to_the_top_eV": -0.16, "rev-vdW-DF2_prefactor_over_the_top_at_300_°C_per_s": "6.4e+11", "log10_rate_constant_per_s": {"rev-vdW-DF2": [2.7, 4.3, 5.4], "r²SCAN+rVV10": [3.0, 4.5, 5.6], "optB88-vdW": [2.3, 4.0, 5.2], "RPBE": [2.2, 3.9, 5.1], "range": [0.8, 0.6, 0.5], "range_without_RPBE": [0.7, 0.5, 0.4]}}, "backward": {"rev-vdW-DF2_zero_point_change_to_the_top_eV": -0.01, "rev-vdW-DF2_prefactor_over_the_top_at_300_°C_per_s": "1.0e+13", "log10_rate_constant_per_s": {"rev-vdW-DF2": [-2.4, 0.3, 2.2], "r²SCAN+rVV10": [-5.4, -2.1, 0.1], "optB88-vdW": [-4.5, -1.4, 0.7], "RPBE": [-3.2, -0.3, 1.7], "range": [3.0, 2.4, 2.1], "range_without_RPBE": [3.0, 2.4, 2.1]}}, "from_the_gas": {"about": "Of an ideal gas that is trapped at every collision, and then either leaves or takes this step, on 15 sites a nm².", "collisions_per_site_and_s_at_10_Pa": [20000.0, 18000.0, 16000.0], "log10_chance_per_collision": {"rev-vdW-DF2": [-1.8, -2.0, -2.1], "r²SCAN+rVV10": [-0.5, -0.9, -1.1], "optB88-vdW": [-1.8, -2.0, -2.0], "RPBE": [-7.4, -6.6, -6.0], "range": [6.9, 5.7, 4.9], "range_without_RPBE": [1.3, 1.1, 1.0]}}}, "in_rev-vdW-DF2": {"apart": {"NH3*": "N to 1 Hf", "H*": "H to 1 Hf", "NH2*": "N to 2 Hf"}, "along_the_path": {"before": {"eV_against_the_top_on_the_structures_mesh": -1.02, "parting_N1–H2_Å": 1.03, "bonded": "N to 1 Hf"}, "top": {"eV_against_the_top_on_the_structures_mesh": 0.0, "parting_N1–H2_Å": 1.46, "bonded": "N to 1 Hf; H to 1 Hf and 1 N"}, "after": {"eV_against_the_top_on_the_structures_mesh": -0.14, "parting_N1–H2_Å": 2.04, "bonded": "N to 1 Hf; H to 1 Hf and 1 N"}}, "at_the_top": {"bonds_to_the_slab_Å": {"N1–Hf(s)": [2.23], "H2–N(s)": [1.23], "H2–Hf(s)": [2.23]}, "own_bonds_Å": {"N1–H3": 1.02, "N1–H4": 1.02}, "bader_charge_e": -0.18, "bader_charges_e": {"N1": -1.26, "H2": 0.43, "H3": 0.33, "H4": 0.33}, "work_function_eV": {"clean": 2.87, "with_it": 2.81}, "d_band_centre_of_the_bonded_atoms_when_clean_eV": 1.44, "largest_move_of_a_slab_atom_Å": 0.17, "wavenumbers_cm-1": "1089i 108 313 418 458 537 557 1218 1355 1510 3371 3462", "structure_Å": "N1 0.00 0.00 2.07; H2 -1.01 0.51 1.16; H3 0.42 0.71 2.67; H4 -0.32 -0.77 2.67; Hf(s) 0.69 -0.34 -0.02; N(s) -1.49 0.75 0.05"}}, "notes": ["No barrier was sought between the gas and its adsorbed state."], "run_times": ["a search for a fragment's poses with the learned potential PET-MAD (84 atoms): 91 s on 16 vCPUs (AMD EPYC).", "a search for a step's saddles with the learned potential PET-MAD (84 atoms): 819 s on 16 vCPUs (Intel Xeon).", "rev-vdW-DF2 search for a saddle and its ends in our DFT code, with the learned potential PET-MAD choosing the steps (84 atoms): 291 s on 16 vCPUs (AMD EPYC).", "rev-vdW-DF2 relaxation of a slab in our DFT code (80 atoms): 41 s on 16 vCPUs (AMD EPYC).", "rev-vdW-DF2 single point on a slab in our DFT code, with a search for lower electronic states, 3 runs (80 to 84 atoms): 29 to 457 s each on 16 vCPUs (AMD EPYC, Intel Xeon).", "r²SCAN+rVV10 single point on a slab in our DFT code, with a search for lower electronic states, 2 runs (80 to 84 atoms): 257 to 399 s each on 16 vCPUs (AMD EPYC, Intel Xeon).", "optB88-vdW single point on a slab in our DFT code, with a search for lower electronic states, 2 runs (80 to 84 atoms): 114 to 164 s each on 16 vCPUs (Intel Xeon).", "RPBE single point on a slab in our DFT code, with a search for lower electronic states, 2 runs (80 to 84 atoms): 51 to 86 s each on 16 vCPUs (AMD EPYC, Intel Xeon).", "searches for saddles and their ends with a learned potential, and not DFT (84 atoms): 23 s on one shared H100.", "rev-vdW-DF2 force constants of an adsorbate by finite differences in our DFT code (84 atoms): 706 s on 16 vCPUs (Intel Xeon)."]}